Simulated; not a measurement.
{"formula": "CaMg2SbN", "space_group": "P4/mmm", "property": "lattice thermal conductivity", "of": {"temperature_K": 600}, "method": {"name": "the phonons' Boltzmann equation with three-phonon, four-phonon and isotope scattering, and wave-like tunnelling between branches, on forces from r²SCAN", "program": "The DFT code, phono3py 4.13 and FourPhonon 1.3, with our own scripts for the force constants", "known_error": "In our test of r²SCAN near 300 K on 7 crystals with such strongly damped phonons, it was typically a factor of 1.4 from the measured value, and mostly too low."}, "notes": ["Ca and Mg are ordered here on sites with like surroundings, over which a real sample may mix them at random. The conductivity is the ordered model's. Scattering by disorder is left out, so the disordered alloy's may be several times lower, above all where it mixes unlike masses.", "The conductivity is a mean over directions, for the perfect lattice as it is at 0 K, whether or not that survives to this temperature.", "The force constants were fitted to the forces in 102 randomly displaced supercells, with Born charges found by perturbation theory with r²SCAN.", "The strongest bonds set the cubic forces' share, which says little of a loosely held atom.", "The carriers' medians are weighted by the heat that each mode carries, and that of the free path needn't be the product of the other two. These medians follow whichever modes still carry the heat, so more scattering can raise them.", "Branches are counted from the lowest at each wavevector.", "The phonons' mesh has 2,925 wavevectors, and a listed mode's share of the heat is that of all its equivalent wavevectors together. The modes nearest Γ also stand for the longer waves that the mesh misses, so their shares, and those of the lowest frequencies, depend on the mesh. The four-phonon rates are sampled at random, so the lifetime and share of a mode that is scattered mostly that way can be far off.", "Tunnelling between branches is in the conductivity, and is left out of the shares of the heat and of the medians.", "Wavevectors q are in the reciprocal axes of the conventional cell.", "The values leave out spin–orbit coupling.", "The remaining notes are on the crystal's structure and ground state.", "The ground state's two gaps alone don't show whether spin–orbit coupling has inverted the bands.", "With spin–orbit coupling a gap in r²SCAN is usually too narrow, unless the bands are inverted, so it needn't be nearer the real one than the gap without."], "caution": "Some of these results are doubtful; see the notes after them.", "values": {"conductivity_W_per_m_K": 2.6, "conductivity_by_axis_W_per_m_K": {"a": 2.9, "b": 2.9, "c": 2.0}, "isotopically_pure_conductivity_W_per_m_K": 2.6, "conductivity_in_100_nm_grains_W_per_m_K": 2.2, "conductivity_by_axis_within_one_100_nm_grain_W_per_m_K": {"a": 2.5, "b": 2.5, "c": 1.7}, "frequency_below_which_heat_is_carried_in_100_nm_grains_cm-1": {"50%": 110, "90%": 277}, "percent_of_heat_by_the_lowest_three_branches_in_100_nm_grains": 52, "lattice_thermal_diffusivity_mm2_per_s": 1.2, "isochoric_heat_capacity_MJ_per_m3_K": 2.16, "heat_carriers": {"median_free_path_nm": 3.5, "median_speed_km_per_s": 3.1, "median_lifetime_ps": 1.5, "percent_of_heat_capacity_that_carries_half_the_heat": 3.2}, "frequency_below_which_heat_is_carried_cm-1": {"50%": 93, "90%": 268}, "percent_of_heat_by_frequency_cm-1": {"0 to 50": 31, "50 to 100": 22, "100 to 150": 17, "150 to 200": 6, "200 to 250": 10, "250 to 300": 7, "300 to 350": 2, "over 350": 5}, "percent_of_heat_by_branch": {"1": 13, "2": 25, "3": 22, "4": 8, "5": 4, "6": 1, "7 to 15": 27}, "modes_that_carry_the_most_heat": [{"branch": 3, "at": "q = (1/15, 0, 0)", "equivalent_wavevectors": 4, "frequency_cm-1": 30, "speed_km_per_s": 5.8, "lifetime_ps": 29, "percent_of_heat": 4.7}, {"branch": 2, "at": "q = (1/15, 0, 0)", "equivalent_wavevectors": 4, "frequency_cm-1": 24, "speed_km_per_s": 4.7, "lifetime_ps": 28, "percent_of_heat": 3.0}, {"branch": 2, "at": "q = (1/15, 0, 1/13)", "equivalent_wavevectors": 8, "frequency_cm-1": 31, "speed_km_per_s": 4.2, "lifetime_ps": 17, "percent_of_heat": 2.5}, {"branch": 3, "at": "q = (1/15, 0, 1/13)", "equivalent_wavevectors": 8, "frequency_cm-1": 42, "speed_km_per_s": 5.3, "lifetime_ps": 9.6, "percent_of_heat": 2.3}, {"branch": 3, "at": "q = (1/15, 1/15, 0)", "equivalent_wavevectors": 4, "frequency_cm-1": 49, "speed_km_per_s": 6.5, "lifetime_ps": 11, "percent_of_heat": 2.0}, {"branch": 1, "at": "q = (1/15, 0, 0)", "equivalent_wavevectors": 4, "frequency_cm-1": 19, "speed_km_per_s": 3.6, "lifetime_ps": 29, "percent_of_heat": 1.8}, {"branch": 1, "at": "q = (1/15, 0, 1/13)", "equivalent_wavevectors": 8, "frequency_cm-1": 27, "speed_km_per_s": 3.6, "lifetime_ps": 17, "percent_of_heat": 1.8}, {"branch": 3, "at": "q = (1/15, 1/15, 1/13)", "equivalent_wavevectors": 8, "frequency_cm-1": 55, "speed_km_per_s": 5.8, "lifetime_ps": 5.7, "percent_of_heat": 1.4}], "heat_capacity_weighted_anharmonic_linewidth_percent_of_frequency": 6.3, "that_linewidth_without_four_phonon_scattering_percent": 4.0, "cubic_forces_at_classical_thermal_displacements_percent_of_harmonic": 20, "four_phonon_percent_of_heat_carrying_phonons_scattering": 26, "tunnelling_percent_of_conductivity": 11}, "structure": {"cell": {"a": 4.39, "c": 4.815}, "sites": [["Ca", "1a", 0, 0, 0], ["Mg", "2e", 0, 0.5, 0.5], ["Sb", "1c", 0.5, 0.5, 0], ["N", "1b", 0, 0, 0.5]], "relaxed_in": "r²SCAN", "starting_structure": "a calculated one from the Alexandria database"}, "ground_state": {"method": "r²SCAN", "program": "dft", "energy_above_hull_meV_per_atom": 85, "magnetic_order": "none"}, "notes_on_the_results": {"notes": ["The conductivity would be 38% higher without four-phonon scattering, and 1% lower in the relaxation-time approximation.", "Our own correction for the longest sound waves, which phono3py's mesh samples poorly, gives 9% of the conductivity.", "The grains' walls are taken to scatter every phonon. The conductivity in grains includes 0.30 W/(m K) of tunnelling, which was calculated again with the walls' scattering added to the modes' widths. The values by axis within one grain include tunnelling.", "Tunnelling isn't calculated again for the mean values without four-phonon scattering and with one isotope of each element, but is held at 0.30 W/(m K).", "By the fitted force constants, the lowest optical mode at Γ is 71 cm⁻¹, moving the atoms mostly along c, with 44% of its kinetic energy on Sb, 38% on Mg and 16% on Ca; and the lowest mode of the waves that double the cell, at M, is 55 cm⁻¹, moving the atoms mostly along c, with 100% of its kinetic energy on Sb. A mode can be low because its atoms are heavy, so these shares needn't show which atom is held most loosely.", "At 600 K its phonons are strongly damped. Heat then also shifts their frequencies, which is left out, and can change the value by a third or more.", "A separate calculation of its harmonic spectrum, by frozen waves, found no imaginary mode at its own wavevectors.", "The remaining notes are on the crystal's structure and ground state.", "In r²SCAN, a gap as narrow as this crystal's is often half the real one, or less."]}, "run_times": {"this_property": ["Drawing of randomly displaced supercells: 1 s on 4 vCPUs (AMD EPYC).", "r²SCAN single point, 104 runs: from 5 s (20 atoms, 45 k-points) to 62 s (30 atoms, 48 k-points) on 16 vCPUs, summing to 30 min.", "r²SCAN single point, 2 runs (20 atoms, 40 k-points): 24 s each on 4 vCPUs (Intel Xeon).", "r²SCAN DFPT permittivity and Born charges with their ground state (5 atoms, 392 k-points, 5,184-point k-mesh for the density and further k-points of its own for the field's response): 39 s on 16 vCPUs (Intel Xeon).", "phono3py and FourPhonon, phonon Boltzmann transport with three-phonon scattering and randomly sampled four-phonon processes, after a fit of force constants to given forces (5 atoms, 2,925 three-phonon q-points): 2.7 min on 16 vCPUs (AMD EPYC).", "Together these used 8.8 vCPU-hours."]}}